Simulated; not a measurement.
{"formula": "AgCuZnSnSe4", "space_group": "I-4", "property": "surface energy and band edges", "of": {"face": "(1 0 3)", "terminations": ["Se, with Sn at 0.38 Å beneath it as cut", "Ag, with Se at 0.35 Å beneath it as cut"]}, "method": {"name": "r²SCAN+rVV10 on a slab, with HSE06 for the band edges that are marked so", "program": "dft", "known_error": "We haven't tested such a face's values against measurement."}, "notes": ["The cut breaks 3.3 Ag–Se (2.61 Å), 3.3 Zn–Se (2.44 Å), 1.7 Cu–Se (2.41 Å) and 1.7 Sn–Se (2.58 Å) bonds per nm², for the two new faces together.", "The slab's two sides differ, so its energy and stress are their means, and any pair of numbers is in the order of the terminations.", "The slab is bare and stoichiometric. A learned potential (PET-OMat) chose its cut and starting positions, from which r²SCAN+rVV10 relaxed it, with its middle held. A reconstruction may have been missed.", "The values leave out spin–orbit coupling.", "The remaining notes are on the crystal's structure and ground state.", "r²SCAN+rVV10 puts Cu's and Ag's filled d levels too high, so such a compound's gap is typically 0.6 to 1.1 eV too narrow, and can close."], "caution": "Some of these results are doubtful; see the notes after them.", "structure": {"cell": {"a": 5.804, "c": 11.531}, "sites": [["Ag", "2a", 0, 0, 0], ["Cu", "2c", 0, 0.5, 0.25], ["Zn", "2b", 0, 0, 0.5], ["Sn", "2d", 0, 0.5, 0.75], ["Se", "8g", 0.2257, 0.2497, 0.3727]], "relaxed_in": "r²SCAN+rVV10", "starting_structure": "a calculated one from the Open Quantum Materials Database", "slab": {"atoms": 48, "thickness_A": 19.2, "surface_cell": {"a": 5.8, "b": 10.84, "gamma": 105.5}}}, "values": {"mean_surface_energy_J_per_m2": 0.6, "ionisation_energy_eV": null, "electron_affinity_eV": null, "mean_tensile_surface_stress_averaged_over_directions_N_per_m": 0.7, "outer_atoms_move_out_from_slab_middle_A": [{"Se": 0.18}, {"Ag": -0.88}]}, "ground_state": {"method": "r²SCAN+rVV10", "program": "dft", "energy_above_hull_meV_per_atom": 21, "magnetic_order": "none"}, "notes_on_the_results": {"notes": ["Once relaxed, the slab seems to have an electric field inside, which tilts its levels from one face to the other. So its levels are unreliable, and aren't given as values.", "Relaxing moves Ag atoms by up to 1.1 Å, so the values are of a face that has rearranged, and may no longer end as it was cut.", "Another cut of this face, which the learned potential puts about as low or lower, wasn't calculated to the end or failed a check."]}, "run_times": {"this_property": ["The learned potential PET-OMat, first guess at the structure, which DFT may not use (8 atoms): 11 s on 4 vCPUs (AMD EPYC).", "The learned potential PET-OMat, screening and relaxations of candidate slabs, 5 runs (at most 128 atoms): from 50 s (1 face) to 2.8 min (14 faces) on 16 vCPUs, summing to 7.7 min.", "r²SCAN+rVV10 single point, 35 runs: from 18 s (24 atoms, 9 k-points, cell with vacuum) to 9.3 min (96 atoms, 28 k-points, cell with vacuum) on 16 vCPUs (AMD EPYC), summing to 83 min.", "r²SCAN+rVV10 single point, 8 runs: from 17 s (8 atoms, 144 k-points) to 1.9 min (8 atoms, 1,024 k-points) on 4 vCPUs, summing to 7.3 min.", "r²SCAN+rVV10 relaxation in a fixed cell, 7 runs (cell with vacuum): from 60 s (32 atoms, 12 k-points, 6 steps) to 4.2 min (64 atoms, 6 k-points, 12 steps) on 16 vCPUs (AMD EPYC), summing to 16 min.", "HSE06 single point with band energies, 2 runs (8 atoms, 75 k-points): 29 s (bands at 1 k-point) and 43 s (bands at 3 k-points) on 16 vCPUs (Intel Xeon).", "HSE06 single point, 3 runs: from 38 s (8 atoms, 75 k-points) to 33 min (32 atoms, 8 k-points, cell with vacuum) on 16 vCPUs (AMD EPYC), summing to 53 min.", "r²SCAN+rVV10 single point with band energies, 2 runs (8 atoms, bands at 1 k-point): 9 s (5×5×5 k-mesh) and 15 s (75 k-points) on 4 vCPUs (AMD EPYC).", "r²SCAN+rVV10 single point with band energies (48 atoms, 50 k-points, bands at 22 k-points, cell with vacuum): 4.4 min on 16 vCPUs (AMD EPYC).", "Together these used 44 vCPU-hours.", "These runs were for 9 cuts of its faces together."]}}